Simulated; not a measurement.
{"series": "Responses to fields and strains: ZrO2 with n Y on cation sites and n Ta on cation sites, in a cell of 32 formula units, stress-free", "what_changes": "the number n", "about": "These values are gathered from the members' own records, and the series may have further members that aren't given here. A pair of members is compared in the methods that have both. The methods disagree on it if two put it in opposite orders, each by more than any stated margin, and it's otherwise too close to tell if one is within that margin. Signs are counted likewise. A percentage is null where the mean size is within the margin. Agreement between methods doesn't show that they're right.", "quantities": [{"quantity": "the polar phase's mean static permittivity", "methods_and_checks": ["DFT, for one domain at 0 K, from structures that the learned potential PET-MAD proposed. Each functional has its own relaxations. Against measurements, the static permittivity of stress-free cells in r²SCAN+rVV10 had errors of −31 to +145% (8 values) in HfO2 and its alloys and −11 to +27% (6 values) in ZrO2 and its alloys."], "members": [{"member": "n = 0 (Zr32O64)", "r²SCAN+rVV10": 25.0, "r²SCAN": 25.8, "PBEsol": 26.4, "LDA": 24.5, "HSE06": 24.8}, {"member": "n = 1 (Zr30YTaO64)", "r²SCAN+rVV10": 25.2, "r²SCAN": 26.1, "PBEsol": 26.5, "LDA": 24.7, "HSE06": 25.0}, {"member": "n = 2 (Zr28Y2Ta2O64)", "r²SCAN+rVV10": 25.4, "r²SCAN": 26.3, "PBEsol": 26.7, "LDA": 24.8, "HSE06": 25.2}, {"member": "n = 4 (Zr24Y4Ta4O64)", "r²SCAN+rVV10": 26.0, "r²SCAN": 27.3, "PBEsol": 27.3, "LDA": 25.2, "HSE06": 26.3}], "agreement": {"margin": 0.3, "all methods": {"on_each_member's_sign": {"agree": 4, "disagree": 0}, "on_each_pair's_order": {"agree": 3, "disagree": 0, "too_close_to_tell": 3}}, "r²SCAN against r²SCAN+rVV10": {"on_each_member's_sign": {"agree": 4, "disagree": 0}, "on_each_pair's_order": {"agree": 4, "disagree": 0, "too_close_to_tell": 2}, "mean_difference": 0.975, "mean_absolute_difference_as_percent_of_the_mean_size": 3.8, "mean_absolute_difference_in_changes_between_members_as_percent_of_their_mean_size": 46.9}, "PBEsol against r²SCAN+rVV10": {"on_each_member's_sign": {"agree": 4, "disagree": 0}, "on_each_pair's_order": {"agree": 3, "disagree": 0, "too_close_to_tell": 3}, "mean_difference": 1.33, "mean_absolute_difference_as_percent_of_the_mean_size": 5.2, "mean_absolute_difference_in_changes_between_members_as_percent_of_their_mean_size": 9.4}, "LDA against r²SCAN+rVV10": {"on_each_member's_sign": {"agree": 4, "disagree": 0}, "on_each_pair's_order": {"agree": 3, "disagree": 0, "too_close_to_tell": 3}, "mean_difference": -0.6, "mean_absolute_difference_as_percent_of_the_mean_size": 2.4, "mean_absolute_difference_in_changes_between_members_as_percent_of_their_mean_size": 31.3}, "HSE06 against r²SCAN+rVV10": {"on_each_member's_sign": {"agree": 4, "disagree": 0}, "on_each_pair's_order": {"agree": 4, "disagree": 0, "too_close_to_tell": 2}, "mean_difference": -0.075, "mean_absolute_difference_as_percent_of_the_mean_size": 0.9, "mean_absolute_difference_in_changes_between_members_as_percent_of_their_mean_size": 46.9}}}, {"quantity": "the polar phase's e33, in C/m²", "methods_and_checks": ["DFT, for one domain at 0 K, from structures that the learned potential PET-MAD proposed. Each functional has its own relaxations. Signs are for an axis along the polarisation, as counted from the fluorite structure. This quantity wasn't checked against measurements in HfO2 or ZrO2."], "members": [{"member": "n = 0 (Zr32O64)", "r²SCAN+rVV10": -1.66, "r²SCAN": -1.48, "PBEsol": -1.56, "LDA": -1.78, "HSE06": -1.41}, {"member": "n = 1 (Zr30YTaO64)", "r²SCAN+rVV10": -1.69, "r²SCAN": -1.52, "PBEsol": -1.58, "LDA": -1.79, "HSE06": -1.44}, {"member": "n = 2 (Zr28Y2Ta2O64)", "r²SCAN+rVV10": -1.7, "r²SCAN": -1.53, "PBEsol": -1.57, "LDA": -1.79, "HSE06": -1.43}, {"member": "n = 4 (Zr24Y4Ta4O64)", "r²SCAN+rVV10": -1.89, "r²SCAN": -1.82, "PBEsol": -1.69, "LDA": -1.9, "HSE06": -1.72}], "agreement": {"margin": 0.015, "all methods": {"on_each_member's_sign": {"agree": 4, "disagree": 0}, "on_each_pair's_order": {"agree": 3, "disagree": 0, "too_close_to_tell": 3}}, "r²SCAN against r²SCAN+rVV10": {"on_each_member's_sign": {"agree": 4, "disagree": 0}, "on_each_pair's_order": {"agree": 5, "disagree": 0, "too_close_to_tell": 1}, "mean_difference": 0.147, "mean_absolute_difference_as_percent_of_the_mean_size": 8.5, "mean_absolute_difference_in_changes_between_members_as_percent_of_their_mean_size": 47.1}, "PBEsol against r²SCAN+rVV10": {"on_each_member's_sign": {"agree": 4, "disagree": 0}, "on_each_pair's_order": {"agree": 4, "disagree": 0, "too_close_to_tell": 2}, "mean_difference": 0.135, "mean_absolute_difference_as_percent_of_the_mean_size": 7.8, "mean_absolute_difference_in_changes_between_members_as_percent_of_their_mean_size": 45.7}, "LDA against r²SCAN+rVV10": {"on_each_member's_sign": {"agree": 4, "disagree": 0}, "on_each_pair's_order": {"agree": 3, "disagree": 0, "too_close_to_tell": 3}, "mean_difference": -0.08, "mean_absolute_difference_as_percent_of_the_mean_size": 4.6, "mean_absolute_difference_in_changes_between_members_as_percent_of_their_mean_size": 48.6}, "HSE06 against r²SCAN+rVV10": {"on_each_member's_sign": {"agree": 4, "disagree": 0}, "on_each_pair's_order": {"agree": 5, "disagree": 0, "too_close_to_tell": 1}, "mean_difference": 0.235, "mean_absolute_difference_as_percent_of_the_mean_size": 13.5, "mean_absolute_difference_in_changes_between_members_as_percent_of_their_mean_size": 42.9}}}, {"quantity": "the polar phase's d33 with its plane clamped, in pm/V", "methods_and_checks": ["DFT, for one domain at 0 K, from structures that the learned potential PET-MAD proposed. Each functional has its own relaxations. Signs are for an axis along the polarisation, as counted from the fluorite structure. This quantity wasn't checked against measurements in HfO2 or ZrO2."], "members": [{"member": "n = 0 (Zr32O64)", "r²SCAN+rVV10": -4.43, "r²SCAN": -3.9, "PBEsol": -4.29, "LDA": -4.76, "HSE06": -3.56}, {"member": "n = 1 (Zr30YTaO64)", "r²SCAN+rVV10": -4.58, "r²SCAN": -4.06, "PBEsol": -4.39, "LDA": -4.87, "HSE06": -3.69}, {"member": "n = 2 (Zr28Y2Ta2O64)", "r²SCAN+rVV10": -4.65, "r²SCAN": -4.13, "PBEsol": -4.43, "LDA": -4.91, "HSE06": -3.71}, {"member": "n = 4 (Zr24Y4Ta4O64)", "r²SCAN+rVV10": -5.35, "r²SCAN": -5.17, "PBEsol": -4.91, "LDA": -5.36, "HSE06": -4.72}], "agreement": {"margin": 0.05, "all methods": {"on_each_member's_sign": {"agree": 4, "disagree": 0}, "on_each_pair's_order": {"agree": 5, "disagree": 0, "too_close_to_tell": 1}}, "r²SCAN against r²SCAN+rVV10": {"on_each_member's_sign": {"agree": 4, "disagree": 0}, "on_each_pair's_order": {"agree": 6, "disagree": 0}, "mean_difference": 0.438, "mean_absolute_difference_as_percent_of_the_mean_size": 9.2, "mean_absolute_difference_in_changes_between_members_as_percent_of_their_mean_size": 37.1}, "PBEsol against r²SCAN+rVV10": {"on_each_member's_sign": {"agree": 4, "disagree": 0}, "on_each_pair's_order": {"agree": 5, "disagree": 0, "too_close_to_tell": 1}, "mean_difference": 0.248, "mean_absolute_difference_as_percent_of_the_mean_size": 5.2, "mean_absolute_difference_in_changes_between_members_as_percent_of_their_mean_size": 32.9}, "LDA against r²SCAN+rVV10": {"on_each_member's_sign": {"agree": 4, "disagree": 0}, "on_each_pair's_order": {"agree": 5, "disagree": 0, "too_close_to_tell": 1}, "mean_difference": -0.223, "mean_absolute_difference_as_percent_of_the_mean_size": 4.7, "mean_absolute_difference_in_changes_between_members_as_percent_of_their_mean_size": 35.0}, "HSE06 against r²SCAN+rVV10": {"on_each_member's_sign": {"agree": 4, "disagree": 0}, "on_each_pair's_order": {"agree": 5, "disagree": 0, "too_close_to_tell": 1}, "mean_difference": 0.833, "mean_absolute_difference_as_percent_of_the_mean_size": 17.5, "mean_absolute_difference_in_changes_between_members_as_percent_of_their_mean_size": 33.6}}}, {"quantity": "the tetragonal phase's mean static permittivity", "methods_and_checks": ["DFT, for one domain at 0 K, from structures that the learned potential PET-MAD proposed. Each functional has its own relaxations. Against measurements, the static permittivity of stress-free cells in r²SCAN+rVV10 had errors of −31 to +145% (8 values) in HfO2 and its alloys and −11 to +27% (6 values) in ZrO2 and its alloys."], "members": [{"member": "n = 0 (Zr32O64)", "r²SCAN+rVV10": 48.7, "r²SCAN": 56.8, "PBEsol": 51.5, "LDA": 40.2, "HSE06": 52.3}, {"member": "n = 1 (Zr30YTaO64)", "r²SCAN+rVV10": 56.3, "r²SCAN": 94.0, "PBEsol": 58.8, "LDA": 42.0, "HSE06": 62.9}, {"member": "n = 2 (Zr28Y2Ta2O64)", "r²SCAN+rVV10": 47.1, "r²SCAN": 54.2, "PBEsol": 52.2, "LDA": 44.5, "HSE06": 51.8}, {"member": "n = 4 (Zr24Y4Ta4O64)", "r²SCAN+rVV10": 35.6, "r²SCAN": 38.7, "PBEsol": 37.8, "LDA": 34.3, "HSE06": 37.7}], "agreement": {"margin": 0.4, "all methods": {"on_each_member's_sign": {"agree": 4, "disagree": 0}, "on_each_pair's_order": {"agree": 4, "disagree": 2}}, "r²SCAN against r²SCAN+rVV10": {"on_each_member's_sign": {"agree": 4, "disagree": 0}, "on_each_pair's_order": {"agree": 6, "disagree": 0}, "mean_difference": 14.0, "mean_absolute_difference_as_percent_of_the_mean_size": 29.8, "mean_absolute_difference_in_changes_between_members_as_percent_of_their_mean_size": 164.5}, "PBEsol against r²SCAN+rVV10": {"on_each_member's_sign": {"agree": 4, "disagree": 0}, "on_each_pair's_order": {"agree": 5, "disagree": 1}, "mean_difference": 3.15, "mean_absolute_difference_as_percent_of_the_mean_size": 6.7, "mean_absolute_difference_in_changes_between_members_as_percent_of_their_mean_size": 14.1}, "LDA against r²SCAN+rVV10": {"on_each_member's_sign": {"agree": 4, "disagree": 0}, "on_each_pair's_order": {"agree": 4, "disagree": 2}, "mean_difference": -6.68, "mean_absolute_difference_as_percent_of_the_mean_size": 14.2, "mean_absolute_difference_in_changes_between_members_as_percent_of_their_mean_size": 70.5}, "HSE06 against r²SCAN+rVV10": {"on_each_member's_sign": {"agree": 4, "disagree": 0}, "on_each_pair's_order": {"agree": 6, "disagree": 0}, "mean_difference": 4.25, "mean_absolute_difference_as_percent_of_the_mean_size": 9.1, "mean_absolute_difference_in_changes_between_members_as_percent_of_their_mean_size": 22.9}}}, {"quantity": "the monoclinic phase's mean static permittivity", "methods_and_checks": ["DFT, for one domain at 0 K, from structures that the learned potential PET-MAD proposed. Each functional has its own relaxations. Against measurements, the static permittivity of stress-free cells in r²SCAN+rVV10 had errors of −31 to +145% (8 values) in HfO2 and its alloys and −11 to +27% (6 values) in ZrO2 and its alloys."], "members": [{"member": "n = 0 (Zr32O64)", "r²SCAN+rVV10": 19.8, "r²SCAN": 20.1, "PBEsol": 20.6, "LDA": 19.5, "HSE06": 19.2}, {"member": "n = 1 (Zr30YTaO64)", "r²SCAN+rVV10": 20.0, "r²SCAN": 20.3, "PBEsol": 20.8, "LDA": 19.6, "HSE06": 19.4}, {"member": "n = 2 (Zr28Y2Ta2O64)", "r²SCAN+rVV10": 20.2, "r²SCAN": 20.5, "PBEsol": 21.0, "LDA": 19.8, "HSE06": 19.7}, {"member": "n = 4 (Zr24Y4Ta4O64)", "r²SCAN+rVV10": 20.4, "r²SCAN": 20.7, "PBEsol": 21.2, "LDA": 20.0, "HSE06": 19.9}], "agreement": {"margin": 0.2, "all methods": {"on_each_member's_sign": {"agree": 4, "disagree": 0}, "on_each_pair's_order": {"agree": 3, "disagree": 0, "too_close_to_tell": 3}}, "r²SCAN against r²SCAN+rVV10": {"on_each_member's_sign": {"agree": 4, "disagree": 0}, "on_each_pair's_order": {"agree": 3, "disagree": 0, "too_close_to_tell": 3}, "mean_difference": 0.3, "mean_absolute_difference_as_percent_of_the_mean_size": 1.5, "mean_absolute_difference_in_changes_between_members_as_percent_of_their_mean_size": 0.0}, "PBEsol against r²SCAN+rVV10": {"on_each_member's_sign": {"agree": 4, "disagree": 0}, "on_each_pair's_order": {"agree": 3, "disagree": 0, "too_close_to_tell": 3}, "mean_difference": 0.8, "mean_absolute_difference_as_percent_of_the_mean_size": 4.0, "mean_absolute_difference_in_changes_between_members_as_percent_of_their_mean_size": 0.0}, "LDA against r²SCAN+rVV10": {"on_each_member's_sign": {"agree": 4, "disagree": 0}, "on_each_pair's_order": {"agree": 3, "disagree": 0, "too_close_to_tell": 3}, "mean_difference": -0.375, "mean_absolute_difference_as_percent_of_the_mean_size": 1.9, "mean_absolute_difference_in_changes_between_members_as_percent_of_their_mean_size": 15.0}, "HSE06 against r²SCAN+rVV10": {"on_each_member's_sign": {"agree": 4, "disagree": 0}, "on_each_pair's_order": {"agree": 3, "disagree": 0, "too_close_to_tell": 3}, "mean_difference": -0.55, "mean_absolute_difference_as_percent_of_the_mean_size": 2.7, "mean_absolute_difference_in_changes_between_members_as_percent_of_their_mean_size": 20.0}}}]}